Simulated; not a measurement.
{"formula": "Ba2Au2SnAs", "space_group": "P-6m2", "property": "magnetic moments under pressure", "method": {"name": "r²SCAN, from cells of slightly less and more volume with the shape and atoms relaxed, at 0 K", "program": "dft", "known_error": "In our tests of r²SCAN on three strongly magnetic metals, the net moment's fall with pressure was within 12% of the measured one in two of them, but three times too small in YFe₂, and in 29 crystals whose d ln m/d ln V was 1 or more, another meta-GGA found no magnetic order in half, and typically differed by a factor of two in the rest."}, "notes": ["The values leave out spin–orbit coupling."], "caution": "The crystal's structure or ground state is in some doubt; see the notes after the results.", "values": {"log_moment_slope_with_log_volume": -2.45, "hydrostatic_bulk_modulus_GPa": 49.4}, "structure": {"cell": {"a": 4.651, "c": 9.561}, "sites": [["Ba", "2g", 0, 0, 0.2355], ["Au", "1c", "1/3", "2/3", 0], ["Au", "1f", "2/3", "1/3", 0.5], ["Sn", "1d", "1/3", "2/3", 0.5], ["As", "1e", "2/3", "1/3", 0]], "relaxed_in": "r²SCAN", "starting_structure": "a calculated one from the Open Quantum Materials Database"}, "ground_state": {"method": "r²SCAN", "program": "dft", "energy_above_hull_meV_per_atom": 23, "magnetic_order": "ferromagnetic", "kind_of_order_is_decided_in_this_method": false}, "notes_on_the_results": {"notes": ["With 2% less and more volume (steps of 0.02 in ln V), and the shape and atoms relaxed, in the same magnetic order, the pressure changes by +1.03 and −0.94 GPa, which is a bulk modulus of 49.4 GPa. Each 1% of volume changes a by 0.22% and c by 0.57%.", "The integral of the spin density's size, which is 0.05 μB per atom, changes by +4.13% when squeezed and by −5.67% when stretched, so d ln m/d ln V is −2.45. The net moment changes by +0.010 and −0.013 μB per formula unit.", "The remaining notes are on the crystal's structure and ground state.", "The magnetic order is undecided, since no order with opposed spins was tried. DFT often gives a metal weak moments that the real one lacks, so this one's may not be real."]}, "run_times": {"this_property": ["r²SCAN relaxation in a fixed cell, 5 runs (6 atoms, 726 k-points, spin-polarised): from 14 s (2 steps) to 32 s (1 step) on 16 vCPUs, summing to 2.0 min."]}}